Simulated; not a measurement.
{"formula": "Ca3Au2Pb", "space_group": "P4/mmm", "property": "relaxed structure and formation energy", "method": {"name": "r²SCAN", "program": "dft", "known_error": "On alloys and other crystals with few anions or none in our tests, it missed measured formation enthalpies by 0.05 eV per atom and volumes by 1.5% on average. Its competing phases and elements may have used any of our builds. Put on one zero, their energies agreed within 0.13 meV per atom in nine of ten, but about one magnetic run in fifty ended in another state."}, "notes": ["A learned potential took the relaxation's first steps, and DFT finished it. No distortion of lower symmetry was looked for, except any that an order of spins or orbitals brings, so the crystal may be unstable against one.", "The values with spin–orbit coupling rest on a further run, with no atom moved. All the others leave it out.", "The hull is built from a list of measured and predicted phases of these elements, in the same method. Most of those were relaxed by a learned potential and then loosely by DFT, which in a few left the potential's cell as it was.", "In our tests the cohesive energies of 22 transition metals missed by 0.4 eV per atom on average, and a compound carries its elements' errors in proportion.", "Without spin–orbit coupling, which lowers free atoms of Tl, Pb, Bi and Po, the cohesive energy is too high.", "The states at the Fermi level are averaged over about 0.1 eV.", "A label such as Ca1 counts that element's sites, in the structure's order.", "The formation energy is relative to fcc Ca, fcc Au and fcc Pb.", "Our list of phases has no other structure of this formula, so none was compared."], "structure": {"cell": {"a": 3.643, "c": 11.517}, "sites": [["Ca", "1a", 0, 0, 0], ["Ca", "2g", 0, 0, 0.3098], ["Au", "2h", 0.5, 0.5, 0.1568], ["Pb", "1d", 0.5, 0.5, 0.5]], "relaxed_in": "r²SCAN", "before_relaxation": {"source": "a calculated one from the Alexandria database", "space_group": "P4/mmm", "cell": {"a": 3.683, "c": 11.492}, "sites": [["Ca", "1a", 0, 0, 0], ["Ca", "2g", 0, 0, 0.3107], ["Au", "2h", 0.5, 0.5, 0.1576], ["Pb", "1d", 0.5, 0.5, 0.5]]}}, "values": {"formation_energy_eV_per_atom": -0.778, "energy_above_hull_meV_per_atom": 12, "cohesive_energy_eV_per_atom": 3.43, "band_gap_eV": 0.0, "states_at_fermi_level_per_eV_per_atom": 0.44, "unenhanced_sommerfeld_coefficient_mJ_per_K2_per_mol_of_atoms": 1.04, "density_g_per_cm3": 7.84, "volume_Å3_per_atom": 25.47, "magnetic_order": "none", "formation_energy_with_spin_orbit_eV_per_atom": -0.785, "band_gap_with_spin_orbit_eV": 0.0, "states_at_fermi_level_with_spin_orbit_per_eV_per_atom": 0.46, "dimensions_of_bonding": 3, "is_polar": false, "nearest_neighbours_Å": {"Ca–Au": 3.12, "Ca–Pb": 3.38}, "neighbours": {"Ca1": "8 Au at 3.15 Å and 6 Ca (2 at 3.57 and 4 at 3.64 Å)", "Ca2": "4 Au at 3.12 Å, 4 Pb at 3.38 Å and 5 Ca (1 at 3.57 and 4 at 3.64 Å)", "Au": "8 Ca (4 at 3.12 and 4 at 3.15 Å) and 5 Au (1 at 3.61 and 4 at 3.64 Å)", "Pb": "8 Ca at 3.38 Å and 4 Pb at 3.64 Å"}, "shortest_distances_of_other_pairs_Å": {"Au–Pb": 3.95}, "lowest_mixture_of_other_formulas": [{"formula": "Ca2AuPb", "space_group": "P4/mmm", "share_of_atoms": 0.667, "formation_energy_eV_per_atom": -0.759, "structure_is_from": "Alexandria"}, {"formula": "CaAu", "space_group": "P2_1/m", "share_of_atoms": 0.333, "formation_energy_eV_per_atom": -0.853, "structure_is_by_analogy": true}], "energy_above_that_mixture_meV_per_atom": 12}, "notes_on_the_results": {"notes": ["The relaxed crystal is itself among the listed phases, one from Alexandria.", "No lower state came from starting with parallel spins."]}, "run_times": {"relaxation_and_ground_state": ["The learned potential PET-MAD, first guess at the structure, which DFT may not use (6 atoms): 10 s on 4 vCPUs (Intel Xeon).", "r²SCAN single point, 5 runs (6 atoms): from 14 s (64 k-points, spin-polarised) to 40 s (588 k-points) on 4 vCPUs (Intel Xeon), summing to 2.0 min.", "r²SCAN relaxation (6 atoms, 256 k-points, 7 steps): 15 s on 4 vCPUs (AMD EPYC).", "r²SCAN relaxation (6 atoms, 588 k-points, 4 steps): 14 s on 16 vCPUs (Intel Xeon).", "r²SCAN single point with band energies (6 atoms, 288 k-points, bands at 149 k-points): 48 s on 4 vCPUs (Intel Xeon).", "r²SCAN single point with density of states (6 atoms, 128 k-points, 1,024-point k-mesh for the density of states): 11 s on 4 vCPUs (AMD EPYC).", "r²SCAN+SOC single point with density of states (6 atoms, 128 k-points, 1,024-point k-mesh for the density of states): 23 s on 16 vCPUs (Intel Xeon).", "Together these used 23 vCPU-minutes."]}}